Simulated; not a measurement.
{"material": "amorphous Ga₀.₉Si₀.₁O₁.₅₅ on GaN", "family": "amorphous insulators on GaN and silicon carbide", "design": {"channel": "GaN", "host": "Ga", "guest": "Si", "share": 0.1, "nitrogen": 0}, "what": "one cell of amorphous Ga₀.₉Si₀.₁O₁.₅₅", "formula": "Ga44O76Si5", "method": "Quenched from the melt with the learned potential PET-MAD, which also gave the vibrations, and relaxed with its cell in r²SCAN (our DFT code). The gap with vibrations is from one snapshot, so its difference from the gap at rest is noisy. A gap is at Γ. It passes over one filled level for every 20 anions, and up to as many empty ones that are spread over fewer than ten atoms. The optical permittivity is from r²SCAN in VASP.", "check_against_measurements": {"summary": "Barriers for holes were compared with 18 photoemission values from three groups, mostly of simple oxides on GaN. A change of insulator within one group's values was 0.63 eV off, against 1.03 eV for predicting no change, but among the metal oxides alone it was hardly better than predicting no change. Barriers for electrons failed the same check (1.6 eV off, no better than no change), and oxynitrides, the interface's own dipole and the other properties are unchecked.", "properties": {"barrier for holes": {"bar": "missed, with an error in a change of 0.63 eV, where 0.5 was allowed and predicting no change gives 1.03", "least_change_taken_as_resolved": "0.65 eV"}}, "failed": {"barrier for electrons": "an error in a change of 1.63 eV, against a bar of 0.50 and 1.60 for predicting no change"}}, "known_limit": "Against 12 measured cases on GaN and SiC, ten of this method's conduction edges were within about 0.8 eV, as often high as low. MgO's was about 3 eV too low, and that of an oxide of Al and Ti 1.5 eV too high. So a change in the barrier for electrons between insulators was no better than predicting none.", "caveats": ["By our own rule, a cell is partly crystallised if its cations' strongest Bragg peak is over half a perfect crystal's. Glassy ones have 0.15 to 0.4 of it, and some lie between.", "The hybrid's gaps of these glasses can miss those of real films by about 2 eV either way. Silica's is 9.9 eV against a measured 8.9 (Afanas'ev and Stesmans, 2000), and MgO's barriers on GaN are 2.3 eV for holes and 0.1 for electrons, against a measured 1.2 and 2.8 (Supardan and colleagues, 2019)."], "quench_ps": 14.4, "partly_crystallised": false, "density_g_cm3": 4.234, "optical_permittivity_zz": 2.952, "gap_ev": {"r2scan": 2.744, "hse06": 3.899, "dielectric_dependent_pbe0": 5.545, "dielectric_dependent_pbe0_with_vibrations": 5.358}, "cations": {"Ga": {"anions_around": 4.386, "median_bond_angstrom": 1.879}, "Si": {"anions_around": 4.0, "median_bond_angstrom": 1.632}}, "largest_force_left_ev_angstrom": 0.031, "structure_from_learned_potential": {"lattice_angstrom": [[12.035, 0.0, 0.0], [0.0, 12.035, 0.0], [0.0, 0.0, 12.035]], "sites_fractional": [["O", 0.4875, 0.5756, 0.1051], ["O", 0.2672, 0.7422, 0.7067], ["Si", 0.5924, 0.2364, 0.258], ["O", 0.9333, 0.0677, 0.1302], ["Ga", 0.5701, 0.0805, 0.451], ["O", 0.9215, 0.4176, 0.2712], ["O", 0.8435, 0.0777, 0.3139], ["Ga", 0.8103, 0.1526, 0.1687], ["Ga", 0.9602, 0.3813, 0.834], ["O", 0.2989, 0.3367, 0.3965], ["O", 0.4077, 0.761, 0.3133], ["O", 0.9603, 0.7247, 0.0295], ["Ga", 0.9657, 0.4633, 0.5853], ["Ga", 0.5087, 0.8753, 0.3028], ["O", 0.7496, 0.7253, 0.6182], ["Ga", 0.0823, 0.167, 0.8608], ["O", 0.2803, 0.5828, 0.0425], ["Si", 0.3783, 0.5034, 0.0813], ["O", 0.5784, 0.8055, 0.8084], ["Ga", 0.3489, 0.0403, 0.4695], ["O", 0.4386, 0.7392, 0.5465], ["O", 0.826, 0.5221, 0.0636], ["O", 0.8578, 0.8319, 0.2707], ["Ga", 0.3118, 0.4778, 0.3281], ["O", 0.5862, 0.5504, 0.6901], ["O", 0.8066, 0.4067, 0.855], ["Ga", 0.9779, 0.195, 0.6246], ["O", 0.981, 0.3455, 0.6804], ["O", 0.5702, 0.1149, 0.3048], ["O", 0.2046, 0.7982, 0.4508], ["O", 0.9219, 0.0552, 0.5664], ["Ga", 0.2262, 0.226, 0.3094], ["Ga", 0.04, 0.572, 0.3482], ["O", 0.2595, 0.2063, 0.1694], ["O", 0.9749, 0.1202, 0.7614], ["O", 0.3982, 0.6217, 0.8466], ["Ga", 0.4716, 0.8983, 0.8867], ["Ga", 0.3699, 0.2738, 0.1006], ["O", 0.8186, 0.696, 0.8394], ["O", 0.6908, 0.0917, 0.5297], ["Ga", 0.7369, 0.3176, 0.9596], ["O", 0.5581, 0.9938, 0.9647], ["Ga", 0.8895, 0.8187, 0.9194], ["O", 0.0129, 0.6408, 0.2141], ["O", 0.2975, 0.9647, 0.59], ["O", 0.0367, 0.7376, 0.8087], ["Ga", 0.7264, 0.7923, 0.7558], ["O", 0.4965, 0.4023, 0.5565], ["Ga", 0.3092, 0.8042, 0.5751], ["O", 0.7251, 0.2618, 0.2537], ["Ga", 0.5829, 0.4767, 0.3461], ["O", 0.6518, 0.6143, 0.9457], ["Ga", 0.049, 0.8227, 0.4623], ["Ga", 0.8044, 0.5598, 0.9087], ["O", 0.1894, 0.8014, 0.9772], ["O", 0.4713, 0.3838, 0.7734], ["O", 0.0599, 0.9046, 0.1636], ["O", 0.4014, 0.1672, 0.9849], ["O", 0.124, 0.1414, 0.5729], ["O", 0.9646, 0.8313, 0.59], ["O", 0.1066, 0.9393, 0.723], ["Ga", 0.6725, 0.9444, 0.0574], ["Ga", 0.2597, 0.7297, 0.3198], ["O", 0.9773, 0.5319, 0.8568], ["O", 0.4419, 0.1584, 0.5091], ["O", 0.6289, 0.4164, 0.0079], ["Ga", 0.8215, 0.1101, 0.461], ["Ga", 0.5217, 0.3667, 0.9095], ["O", 0.8972, 0.25, 0.4903], ["O", 0.3419, 0.9598, 0.8449], ["O", 0.0051, 0.9249, 0.9218], ["Ga", 0.9706, 0.3248, 0.378], ["Si", 0.478, 0.4694, 0.6717], ["O", 0.1868, 0.5673, 0.7947], ["Ga", 0.2963, 0.0876, 0.9111], ["Ga", 0.8035, 0.3992, 0.179], ["Ga", 0.311, 0.7303, 0.0363], ["O", 0.6697, 0.4696, 0.223], ["O", 0.2033, 0.5833, 0.345], ["O", 0.5228, 0.2444, 0.1407], ["O", 0.8302, 0.2841, 0.0744], ["Si", 0.3052, 0.6184, 0.75], ["O", 0.3593, 0.5361, 0.6567], ["O", 0.609, 0.8908, 0.189], ["Ga", 0.5034, 0.6826, 0.4256], ["Ga", 0.9363, 0.959, 0.253], ["O", 0.6286, 0.5798, 0.448], ["Ga", 0.4326, 0.3036, 0.4692], ["Ga", 0.0922, 0.085, 0.4333], ["O", 0.4478, 0.7822, 0.989], ["O", 0.3387, 0.4252, 0.1873], ["O", 0.7285, 0.6724, 0.1727], ["Ga", 0.5289, 0.6797, 0.8922], ["O", 0.7791, 0.8568, 0.0162], ["O", 0.0444, 0.2969, 0.9182], ["O", 0.1518, 0.0849, 0.976], ["O", 0.2302, 0.7564, 0.1746], ["O", 0.2244, 0.1521, 0.786], ["O", 0.8342, 0.5374, 0.5636], ["O", 0.0749, 0.2155, 0.3454], ["O", 0.2407, 0.0855, 0.3782], ["Ga", 0.1277, 0.8514, 0.8481], ["Ga", 0.715, 0.7944, 0.2607], ["Ga", 0.0436, 0.0023, 0.0473], ["O", 0.6158, 0.2348, 0.9051], ["Ga", 0.1999, 0.0492, 0.6762], ["O", 0.5386, 0.3258, 0.35], ["O", 0.0195, 0.5943, 0.6515], ["O", 0.6143, 0.7866, 0.3757], ["O", 0.6914, 0.0944, 0.0894], ["O", 0.4441, 0.5443, 0.3606], ["O", 0.0333, 0.9549, 0.3843], ["O", 0.9833, 0.6839, 0.4402], ["Ga", 0.8775, 0.6547, 0.1377], ["Ga", 0.689, 0.5848, 0.5868], ["O", 0.0374, 0.4481, 0.4498], ["O", 0.8321, 0.9021, 0.778], ["Ga", 0.5582, 0.1412, 0.0128], ["Ga", 0.9459, 0.9591, 0.6906], ["Ga", 0.9024, 0.6885, 0.5812], ["Ga", 0.6407, 0.5575, 0.0926], ["Si", 0.0593, 0.6103, 0.7828], ["Ga", 0.087, 0.7613, 0.1117], ["O", 0.4705, 0.9627, 0.4218], ["O", 0.3961, 0.3925, 0.9989]]}, "structure_after_r2scan": {"lattice_angstrom": [[11.663, 0.005, -0.009], [0.005, 12.23, -0.078], [-0.009, -0.078, 12.164]], "sites_fractional": [["O", 0.48, 0.5738, 0.1041], ["O", 0.271, 0.7434, 0.7065], ["Si", 0.5934, 0.2398, 0.2601], ["O", 0.9324, 0.0677, 0.1294], ["Ga", 0.5713, 0.0818, 0.4479], ["O", 0.9257, 0.4217, 0.2778], ["O", 0.8471, 0.0818, 0.3142], ["Ga", 0.8115, 0.1556, 0.1699], ["Ga", 0.9629, 0.3872, 0.8315], ["O", 0.2965, 0.3345, 0.3942], ["O", 0.4092, 0.7559, 0.3149], ["O", 0.9591, 0.7247, 0.028], ["Ga", 0.9728, 0.4671, 0.5886], ["Ga", 0.5089, 0.8709, 0.3059], ["O", 0.7474, 0.7225, 0.617], ["Ga", 0.0797, 0.1695, 0.8588], ["O", 0.2701, 0.5795, 0.0379], ["Si", 0.3685, 0.5003, 0.0794], ["O", 0.5761, 0.8058, 0.8081], ["Ga", 0.3467, 0.0388, 0.4705], ["O", 0.4436, 0.7391, 0.5458], ["O", 0.8299, 0.5185, 0.0615], ["O", 0.8619, 0.8376, 0.271], ["Ga", 0.3084, 0.4732, 0.3275], ["O", 0.5895, 0.5439, 0.6933], ["O", 0.8054, 0.4092, 0.8555], ["Ga", 0.9839, 0.2007, 0.6254], ["O", 0.989, 0.3507, 0.6809], ["O", 0.5708, 0.1205, 0.3054], ["O", 0.2038, 0.7923, 0.4499], ["O", 0.9379, 0.0565, 0.5553], ["Ga", 0.2215, 0.2197, 0.3132], ["Ga", 0.0317, 0.5661, 0.3446], ["O", 0.255, 0.2051, 0.1736], ["O", 0.9727, 0.123, 0.7556], ["O", 0.4015, 0.6222, 0.8465], ["Ga", 0.4676, 0.895, 0.8906], ["Ga", 0.3652, 0.2752, 0.1042], ["O", 0.8164, 0.6977, 0.837], ["O", 0.6941, 0.0879, 0.5293], ["Ga", 0.7379, 0.3223, 0.9608], ["O", 0.5519, 0.9947, 0.9672], ["Ga", 0.8909, 0.818, 0.9169], ["O", 0.0119, 0.6401, 0.2142], ["O", 0.3001, 0.962, 0.5901], ["O", 0.0385, 0.743, 0.8103], ["Ga", 0.7267, 0.7933, 0.7514], ["O", 0.4956, 0.3981, 0.5599], ["Ga", 0.3096, 0.8028, 0.5738], ["O", 0.7305, 0.265, 0.2562], ["Ga", 0.5849, 0.4762, 0.3463], ["O", 0.6545, 0.6128, 0.9496], ["Ga", 0.0433, 0.8202, 0.4529], ["Ga", 0.8058, 0.5622, 0.9067], ["O", 0.1924, 0.7992, 0.9783], ["O", 0.4659, 0.3835, 0.7745], ["O", 0.0641, 0.9077, 0.159], ["O", 0.3985, 0.168, 0.9892], ["O", 0.1345, 0.1456, 0.5766], ["O", 0.9639, 0.8319, 0.5836], ["O", 0.1083, 0.9412, 0.7243], ["Ga", 0.6691, 0.9458, 0.0607], ["Ga", 0.2574, 0.7223, 0.3194], ["O", 0.9753, 0.5372, 0.854], ["O", 0.4406, 0.1585, 0.5073], ["O", 0.6245, 0.418, 0.0073], ["Ga", 0.8252, 0.1131, 0.4597], ["Ga", 0.5158, 0.3643, 0.9095], ["O", 0.8937, 0.2532, 0.4974], ["O", 0.3296, 0.9531, 0.8528], ["O", 0.0076, 0.9243, 0.9216], ["Ga", 0.969, 0.3272, 0.3856], ["Si", 0.4772, 0.4659, 0.6736], ["O", 0.1878, 0.5714, 0.7956], ["Ga", 0.2945, 0.0864, 0.9143], ["Ga", 0.809, 0.4013, 0.178], ["Ga", 0.313, 0.7227, 0.0381], ["O", 0.6709, 0.47, 0.2219], ["O", 0.1991, 0.5795, 0.3432], ["O", 0.5225, 0.2489, 0.1442], ["O", 0.8311, 0.2857, 0.0759], ["Si", 0.308, 0.6213, 0.7491], ["O", 0.359, 0.5373, 0.6564], ["O", 0.6078, 0.8896, 0.1902], ["Ga", 0.5068, 0.6812, 0.4244], ["Ga", 0.9404, 0.963, 0.2518], ["O", 0.6316, 0.578, 0.4483], ["Ga", 0.4316, 0.302, 0.47], ["Ga", 0.0843, 0.0822, 0.4427], ["O", 0.4509, 0.7803, 0.9909], ["O", 0.3303, 0.4247, 0.1854], ["O", 0.7276, 0.6714, 0.1702], ["Ga", 0.534, 0.6823, 0.8928], ["O", 0.7742, 0.8593, 0.0084], ["O", 0.0438, 0.2996, 0.9143], ["O", 0.1469, 0.092, 0.9763], ["O", 0.232, 0.7513, 0.1754], ["O", 0.2282, 0.1502, 0.7887], ["O", 0.836, 0.535, 0.5643], ["O", 0.0676, 0.2121, 0.354], ["O", 0.2365, 0.0829, 0.3797], ["Ga", 0.137, 0.8547, 0.8485], ["Ga", 0.7183, 0.7931, 0.2569], ["Ga", 0.0432, 0.003, 0.0453], ["O", 0.6149, 0.2362, 0.9087], ["Ga", 0.2039, 0.0495, 0.678], ["O", 0.5408, 0.3278, 0.3533], ["O", 0.0219, 0.6004, 0.6522], ["O", 0.6198, 0.7839, 0.3745], ["O", 0.6891, 0.0941, 0.0931], ["O", 0.4426, 0.5428, 0.3595], ["O", 0.0385, 0.9518, 0.3803], ["O", 0.978, 0.6805, 0.4371], ["Ga", 0.8795, 0.6491, 0.1332], ["Ga", 0.6885, 0.5818, 0.588], ["O", 0.0408, 0.4483, 0.4534], ["O", 0.8333, 0.9029, 0.7709], ["Ga", 0.5581, 0.1424, 0.0139], ["Ga", 0.9485, 0.9573, 0.683], ["Ga", 0.9028, 0.6885, 0.5775], ["Ga", 0.6377, 0.555, 0.0931], ["Si", 0.0588, 0.6172, 0.7829], ["Ga", 0.0884, 0.7657, 0.108], ["O", 0.4716, 0.9641, 0.4184], ["O", 0.3873, 0.3894, 0.9992]]}, "run_times": ["r²SCAN and HSE06 on the channel's crystal in our DFT code (4 atoms): 11 s on 16 vCPUs (Intel Xeon).", "melt, quench and vibrations of the glass with PET-MAD, 6 runs (125 atoms): 2,671 to 3,158 s each on 4 vCPUs (AMD EPYC).", "r²SCAN relaxation of the glass in our DFT code, 6 runs (125 atoms): 157 to 601 s each on 16 vCPUs (AMD EPYC, Intel Xeon).", "levels of the glass in our DFT code, once with HSE06 and twice with dielectric-dependent PBE0, 6 runs (125 atoms): 372 to 672 s each on 16 vCPUs (AMD EPYC).", "melt and quench of the insulator on the channel with PET-MAD, 10 runs (307 atoms): 683 to 2,522 s each on 16 vCPUs (AMD EPYC, Intel Xeon).", "r²SCAN relaxation of the stack in our DFT code, 10 runs (397 atoms): 315 to 1,356 s each on 16 vCPUs (AMD EPYC, Intel Xeon)."]}